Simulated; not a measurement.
{"formula": "CmIO5", "space_group": "C2/c", "property": "relaxed structure and formation energy", "method": {"name": "r²SCAN", "program": "dft", "known_error": "On compounds of Pa to Cm in our tests, with or without rVV10, it missed over 50 measured formation enthalpies by 0.07 to 0.08 eV per atom and 147 volumes by 2.2% on average."}, "notes": ["DFT took every step of the relaxation. No distortion of lower symmetry was looked for, except any that an order of spins or orbitals brings, so the crystal may be unstable against one.", "The values with spin–orbit coupling rest on a further run, with no atom moved and the spins started along c. All the others leave it out. With Pa to Cm we haven't tested the coupling's effect on the formation energy against measurement, and it can differ much between functionals and between programs.", "The hull is built from a list of measured and predicted phases of these elements, in the same method. Most of those were relaxed by a learned potential and then loosely by DFT, which in a few left the potential's cell as it was.", "In our tests the cohesive energies of Th to Cm missed by up to 1 eV per atom.", "The density takes Cm's mass number as 247.", "A label such as O1 counts that element's sites, in the structure's order.", "Rough estimates, from structures that learned potentials relaxed, put some other structures of this formula higher, and DFT didn't calculate them.", "Nearly all the compounds of Cm from which the hull is built are copies of like elements' compounds, so a missing competing phase is likelier than usual.", "Curium has no stable isotope, so this crystal is radioactive.", "The gap in r²SCAN is typically 20 to 30% too narrow, by our tests.", "With spin–orbit coupling a gap in r²SCAN is usually too narrow, so it needn't be nearer the real one than the gap without.", "r²SCAN can choose the wrong magnetic order, or give one to a crystal that really has none."], "structure": {"cell": {"a": 9.01, "b": 6.524, "c": 7.677, "beta": 115.3}, "sites": [["Cm", "4e", 0, 0.4602, 0.25], ["I", "4a", 0, 0, 0], ["O", "4e", 0, 0.0787, 0.25], ["O", "8f", 0.0088, 0.2839, 0.9711], ["O", "8f", 0.2225, 0.0126, 0.6138]], "relaxed_in": "r²SCAN", "before_relaxation": {"source": "a guess, made by putting other elements into another crystal's structure, with its cell estimated from like compounds, by learned potentials and a fit to DFT's volumes", "space_group": "C2/c", "cell": {"a": 9.057, "b": 6.542, "c": 7.73, "beta": 115.25}, "sites": [["Cm", "4e", 0, 0.4599, 0.25], ["I", "4a", 0, 0, 0], ["O", "4e", 0, 0.0808, 0.25], ["O", "8f", 0.0086, 0.2842, 0.9726], ["O", "8f", 0.2214, 0.0122, 0.6129]]}}, "values": {"formation_energy_eV_per_atom": -1.467, "energy_above_hull_meV_per_atom": 24, "cohesive_energy_eV_per_atom": 4.22, "band_gap_eV": 1.6, "gap_is_direct": false, "least_direct_gap_eV": 1.65, "density_g_per_cm3": 7.39, "volume_Å3_per_atom": 14.57, "magnetic_order": "antiferromagnetic", "kind_of_order_is_decided_in_this_method": true, "net_moment_μB_per_formula_unit": 0.0, "formation_energy_with_spin_orbit_eV_per_atom": -1.444, "band_gap_with_spin_orbit_eV": 1.08, "dimensions_of_bonding": 3, "is_polar": false, "nearest_neighbours_Å": {"I–O": 1.81, "Cm–O": 2.27}, "neighbours": {"Cm": "7 O at 2.27 to 2.49 Å [distorted CmO₇ pentagonal bipyramid]", "I": "6 O (2 at 1.81, 2 at 1.87 and 2 at 1.99 Å) [IO₆ octahedron, angles 83 to 97°]", "O1": "2 I at 1.99 Å (150° apart) and 1 Cm at 2.49 Å", "O2": "1 I at 1.87 Å and 2 Cm at 2.36 and 2.46 Å", "O3": "1 I at 1.81 Å and 1 Cm at 2.27 Å"}, "shortest_distances_of_other_pairs_Å": {"Cm–Cm": 3.87}, "lowest_mixture_of_other_formulas": [{"formula": "CmI3O9", "space_group": "P2_1/c", "share_of_atoms": 0.619, "formation_energy_eV_per_atom": -1.007}, {"formula": "CmO2", "space_group": "Fm-3m", "share_of_atoms": 0.286, "formation_energy_eV_per_atom": -3.026}, {"formula": "O2", "space_group": "C2/m", "share_of_atoms": 0.095, "formation_energy_eV_per_atom": -0.028, "structure_is_from": "the Materials Project"}], "energy_above_that_mixture_meV_per_atom": 24}, "notes_on_the_results": {"notes": ["Through its 7 O, Cm shares edges with 2 Cm and 2 I, and corners with 4 I. Through its 6 O, I shares edges with 2 Cm, and corners with 4 Cm and 2 I (I–O–I 150°).", "The formation energy is relative to antiferromagnetic distorted double hcp Cm, solid I₂ and O₂ molecules.", "The relaxed crystal is itself among the listed phases, one built by analogy with a form of NdIO₅.", "The band gap is indirect, from the zone-boundary point k = (0, 0, 0.5) to Γ. The least direct gap lies at Γ. Here k is in the reciprocal axes of the conventional cell."]}, "run_times": {"relaxation_and_ground_state": ["r²SCAN single point, 8 runs (spin-polarised): from 36 s (14 atoms, 48 k-points, light settings) to 80 s (14 atoms, 48 k-points) on 4 vCPUs (Intel Xeon), summing to 7.2 min.", "r²SCAN single point, 8 runs (spin-polarised): from 15 s (28 atoms, 24 k-points, light settings) to 50 s (14 atoms, 192 k-points) on 16 vCPUs (Intel Xeon), summing to 4.0 min.", "r²SCAN relaxation (14 atoms, 48 k-points, spin-polarised, 6 steps): 60 s on 16 vCPUs (Intel Xeon).", "r²SCAN single point with band energies, 2 runs (14 atoms, 192 k-points, spin-polarised): 64 s (bands at 20 k-points) and 73 s (bands at 109 k-points) on 16 vCPUs (Intel Xeon).", "r²SCAN single point with band energies (14 atoms, 32 k-points, bands at 9 k-points, spin-polarised): 83 s on 4 vCPUs (Intel Xeon).", "r²SCAN+SOC single point with band energies, 2 runs (14 atoms, 32 k-points): 61 s (bands at 9 k-points) and 9.1 min (with a search for the band edges over many further k-points) on 16 vCPUs (Intel Xeon).", "Together these used 5.2 vCPU-hours."]}}